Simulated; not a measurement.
{"formula": "Ca2UHfN4", "space_group": "P2/m", "property": "Bader charges", "method": {"name": "r²SCAN, with Bader's analysis of the density", "program": "our DFT code", "known_error": "In our tests on over 100 crystals, our DFT code's and VASP's mean charges of an element differed by 0.01 e in the median, and by about 0.3 e at most, in perchlorates, where our DFT code's match a calculation with all the electrons."}, "notes": ["Sites are numbered by element in the order of the structure's list, and are given only where an element's atoms differ by 0.05 e or more.", "A Bader charge is not an oxidation state: in a salt it's usually smaller, and in an alloy it also counts how the atoms share the space.", "Our own script averages the atoms' charges, and gives any maximum of the density on a bond between two like atoms of a non-metal or metalloid to those atoms.", "Electrons between the atoms, as in an electride, count as an atom's unless the density has a maximum there.", "The values leave out spin–orbit coupling.", "The remaining notes are on the crystal's structure and ground state.", "A partly filled 5f shell has several states in r²SCAN, and a calculation can end in one that is up to 0.1 eV per atom above the lowest, with another gap and another ranking of the magnetic orders. In our tests, r²SCAN's volumes for metals with moments on uranium ran from 4% too small to 7% too large. In our tests against measurement, r²SCAN bound U₂N₃ too strongly, by 0.12 to 0.15 eV per atom, though it had UN's formation energy right.", "DFT can miss strong correlation in the 5f bands of uranium, so the real states at the Fermi level may be quite different.", "r²SCAN can give a metal moments that are too large, or that the real one lacks, and can choose the wrong order."], "caution": "The crystal's structure or ground state is in some doubt; see the notes after the results.", "values": {"mean_charges_e": {"Ca": 1.41, "U": 2.15, "Hf": 2.31, "N": -1.82}, "charges_of_unlike_sites_e": {"N1": -1.79, "N2": -1.85}, "mean_basin_volumes_Å3": {"Ca": 12.1, "U": 16.6, "Hf": 11.3, "N": 15.0}}, "structure": {"cell": {"a": 5.861, "b": 3.397, "c": 5.936, "beta": 108.62}, "sites": [["Ca", "1a", 0, 0, 0], ["Ca", "1e", 0.5, 0.5, 0], ["U", "1f", 0, 0.5, 0.5], ["Hf", "1g", 0.5, 0, 0.5], ["N", "2m", 0.2504, 0, 0.7159], ["N", "2n", 0.2659, 0.5, 0.2889]], "relaxed_in": "r²SCAN", "starting_structure": "a calculated one from the Alexandria database"}, "ground_state": {"method": "r²SCAN", "program": "our DFT code", "energy_above_hull_meV_per_atom": 31, "magnetic_order": "ferromagnetic"}, "notes_on_the_results": {"notes": ["The remaining notes are on the crystal's structure and ground state.", "The ground state's moments on uranium are the spins alone, without the orbital moments that spin–orbit coupling brings. The real moments on uranium, and their order, may be quite different, and in many such metals they vanish.", "Spin–orbit coupling takes the ground state's density of states at the Fermi level from 0.27 to 0.33 per eV per atom."]}, "run_times": {"this_property": ["Our DFT code, r²SCAN single point with Bader charges (8 atoms, 840 k-points, spin-polarised): 34 s on 16 vCPUs (AMD EPYC)."]}}